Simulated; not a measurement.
{"material": "amorphous As₃₂Sn₁₃Se₅₅", "family": "selector and phase-change alloys", "design": {"base": "Se", "second": "Sn", "second_percent": 13, "third": "As", "third_percent": 32, "fourth": null, "fourth_percent": 0}, "nominal_atomic_percent": {"As": 32.0, "Se": 55.0, "Sn": 13.0}, "method": "One cell of this glass, which learned potentials quenched from the melt and DFT then relaxed. One cell's values scatter about the glass's. The melts were cooled under a load, which was chosen to bring six trial glasses near their measured densities. So fast a quench leaves more disorder than a real glass has, and the composition may really crystallise or unmix. VASP then calculated the cells in r²SCAN+rVV10 at one k-point, without spin. A cell counts as relaxed if no force is over 0.15 eV/Å. A learned potential proposes how the ions follow a strain or a field, and directions in which it slides are pinned. That can leave one cell's modulus a fifth too high. The moduli are Voigt's averages, an upper bound. Neighbours are counted within 0.4 Å of the sum of their covalent radii but not across four-membered rings, and their means are over the atoms. The mean bond length averages each kind of bond's median. The formation energy is from the elements' crystals and molecules, whose runs had their own cutoff and k-meshes, with no correction. The electrons' responses are plain r²SCAN's. The spectrum is of independent electrons on a finer mesh, with the empty bands raised by HSE06's shift. Tauc's line is fitted where α is 100,000 to 400,000 per cm. The index is at 1550 nm, from that spectrum alone. The index leaves out the defects' absorption, below the Tauc gap or under 0.25 eV in r²SCAN. A nearly gapless cell's index can be a fifth from the others'.", "check_against_measurements": {"summary": "Against measurements on chalcogenide films and glasses, this method's mean error, and its root-mean-square error in a change, were: density 3% low and 4% (32 cases, and 1 with no value); Young's modulus 14% low and 20% (32 cases); index 7% high and 11% (18 cases); dielectric constant κ 4% high and 24% (8 cases, and 2 with no value); Tauc gap 22% low and 29% (27 cases). Over amorphous materials of all sorts, they were 1% high and 2% for 50 bond lengths, and 1% high and 13% for 53 coordination numbers. Between like materials the Tauc gap did no better than predicting no change. There were too few cases to judge dielectric constant κ. No formation energy or thermal conductivity was compared.", "properties": {"density": {"bar": "met", "least_change_taken_as_resolved": "10%"}, "Young's modulus": {"bar": "missed, with an error in a change of 20%, against a bar of 13% and 44% for predicting no change", "least_change_taken_as_resolved": "22%"}, "refractive index": {"bar": "missed, with an error in a change of 11%, against a bar of 3.5% and 22% for predicting no change", "least_change_taken_as_resolved": "13%"}, "mean bond length": {"bar": "missed, with an error in a change of 2.7% among films, against a bar of 2% and 22% for predicting no change", "least_change_taken_as_resolved": "4%"}, "mean coordination number": {"bar": "missed, with an error in a change of 13% (15% among films), against a bar of 10% and 69% for predicting no change", "least_change_taken_as_resolved": "17%"}}, "failed": {"Tauc gap, between like materials": "an error in a change of 29%, against a bar of 9% and 24% for predicting no change"}}, "atoms_in_the_cell": {"As": 32, "Se": 55, "Sn": 13}, "density_g_per_cm3": 4.87, "youngs_modulus_gpa": 19.923, "mean_coordination": 2.58, "mean_bond_length_angstrom": 2.535, "formation_energy_ev_per_atom": -0.12, "static_dielectric_constant": 17.441, "refractive_index": 3.254, "tauc_gap_ev": 1.17, "bulk_modulus_gpa": 16.555, "shear_modulus_gpa": 7.666, "electronic_dielectric_constant": 9.916, "hse06_gap_between_levels_at_gamma_ev": 0.789, "failures": [], "structure_from_the_learned_potential": {"cubic_cell_side_angstrom": 14.188, "positions_angstrom": {"As": [[12.693, 6.656, 9.762], [6.822, 8.654, 13.11], [7.48, 5.887, 0.404], [12.973, 5.915, 3.12], [3.364, 2.631, 1.59], [0.874, 10.758, 7.872], [1.959, 9.162, 13.205], [13.298, 3.089, 10.037], [5.031, 9.406, 0.511], [9.79, 13.323, 13.096], [5.363, 9.14, 3.789], [5.985, 1.869, 10.296], [12.388, 8.367, 12.902], [10.974, 10.798, 4.061], [6.246, 2.515, 3.942], [2.627, 0.25, 10.811], [10.489, 0.746, 7.205], [12.312, 13.254, 7.751], [6.211, 4.027, 11.463], [3.997, 6.635, 7.236], [6.004, 0.882, 5.83], [6.345, 11.502, 6.658], [8.951, 3.602, 8.938], [7.632, 8.271, 4.332], [1.679, 3.544, 12.734], [2.115, 11.196, 10.034], [2.961, 7.44, 10.365], [12.562, 3.869, 0.369], [12.868, 1.38, 0.131], [14.179, 1.441, 6.254], [7.444, 6.893, 6.403], [13.174, 11.156, 5.17]], "Se": [[10.841, 7.0, 2.744], [14.07, 9.218, 4.061], [10.877, 11.279, 7.609], [6.971, 5.662, 2.748], [8.587, 2.107, 3.681], [6.384, 10.558, 2.117], [13.066, 5.737, 5.469], [7.838, 0.09, 12.127], [8.655, 4.182, 11.275], [3.073, 4.172, 3.4], [11.675, 10.94, 1.715], [3.288, 7.132, 12.755], [4.011, 13.764, 12.753], [2.89, 11.535, 1.983], [3.38, 12.976, 9.037], [7.675, 9.804, 9.362], [14.07, 12.857, 3.766], [10.843, 1.413, 13.023], [11.689, 6.251, 11.957], [3.976, 9.653, 9.878], [0.425, 1.479, 12.571], [8.937, 13.217, 1.145], [0.5, 1.64, 8.578], [1.566, 1.08, 2.058], [2.11, 5.155, 7.236], [12.678, 13.131, 10.096], [9.277, 5.386, 5.868], [0.802, 8.404, 0.916], [8.665, 8.045, 0.318], [10.246, 13.03, 4.525], [0.047, 12.224, 13.746], [5.747, 3.314, 13.638], [12.228, 3.585, 2.767], [7.182, 10.997, 13.136], [6.689, 2.994, 8.278], [3.691, 1.254, 6.51], [5.549, 5.465, 5.844], [11.973, 2.357, 6.071], [2.804, 11.017, 6.247], [5.278, 1.158, 2.173], [0.665, 4.6, 0.456], [0.818, 8.391, 7.673], [9.364, 4.427, 0.377], [4.875, 6.251, 9.522], [0.823, 4.654, 10.75], [10.898, 10.001, 11.783], [10.155, 1.54, 9.439], [3.627, 2.316, 10.082], [8.176, 10.304, 5.564], [7.556, 13.211, 7.8], [4.441, 7.674, 2.135], [10.884, 7.827, 8.683], [12.188, 4.626, 8.568], [5.808, 12.946, 4.655], [0.17, 8.815, 11.547]], "Sn": [[2.137, 3.145, 5.591], [7.89, 1.768, 0.224], [9.164, 7.992, 10.855], [11.063, 7.526, 5.553], [0.235, 10.834, 1.85], [2.218, 8.529, 5.367], [11.361, 13.666, 2.214], [12.571, 10.443, 9.605], [9.357, 4.645, 3.096], [2.143, 13.413, 0.303], [6.077, 11.585, 10.781], [9.174, 12.058, 9.611], [2.833, 13.171, 4.355]]}}, "structure_relaxed_by_dft": {"cubic_cell_side_angstrom": 14.136, "positions_angstrom": {"As": [[12.6, 6.601, 9.711], [6.938, 8.703, 13.067], [7.548, 6.032, 0.385], [12.966, 5.978, 3.1], [3.421, 2.557, 1.524], [0.987, 10.706, 7.597], [1.914, 9.1, 13.145], [13.262, 3.057, 10.071], [5.072, 9.52, 0.408], [9.757, 13.267, 13.128], [5.36, 9.135, 3.731], [5.974, 1.913, 10.417], [12.315, 8.361, 12.862], [10.736, 10.868, 3.795], [6.329, 2.483, 3.874], [2.7, 0.105, 10.939], [10.398, 0.816, 7.114], [12.136, 13.191, 7.669], [6.288, 4.156, 11.44], [3.891, 6.466, 7.135], [6.137, 0.878, 5.806], [6.27, 11.412, 6.677], [8.94, 3.557, 8.964], [7.606, 8.181, 4.262], [1.732, 3.668, 12.7], [2.113, 11.055, 9.828], [2.861, 7.37, 10.285], [12.579, 3.7, 0.383], [12.946, 1.234, 0.171], [0.056, 1.202, 6.39], [7.358, 6.808, 6.337], [12.853, 11.122, 5.114]], "Se": [[10.813, 7.012, 2.701], [13.769, 9.206, 3.965], [10.701, 11.214, 7.567], [6.93, 5.683, 2.695], [8.704, 2.159, 3.635], [6.389, 10.612, 2.097], [13.003, 5.861, 5.462], [7.872, 0.163, 12.066], [8.74, 4.037, 11.343], [3.271, 4.074, 3.346], [11.606, 11.347, 1.568], [3.222, 7.055, 12.692], [4.205, 13.684, 12.864], [2.842, 11.427, 2.183], [3.346, 12.928, 8.982], [7.61, 9.728, 9.314], [13.945, 12.857, 3.884], [10.914, 1.331, 12.997], [11.582, 6.259, 11.933], [3.973, 9.508, 9.728], [0.578, 1.547, 12.546], [8.828, 13.301, 1.215], [0.589, 1.624, 8.655], [1.663, 1.014, 2.132], [1.992, 4.997, 7.019], [12.504, 13.105, 10.015], [9.244, 5.349, 5.838], [0.726, 8.441, 0.93], [8.753, 8.185, 0.416], [10.007, 13.024, 4.576], [0.256, 12.186, 13.59], [5.717, 3.524, 13.624], [12.288, 3.62, 2.815], [7.27, 11.061, 13.016], [6.686, 2.953, 8.335], [3.985, 1.494, 6.692], [5.515, 5.325, 5.776], [12.078, 2.248, 6.013], [2.883, 10.574, 6.026], [5.408, 1.105, 2.105], [0.669, 4.584, 0.522], [0.681, 8.341, 7.636], [9.411, 4.534, 0.392], [4.69, 6.035, 9.417], [0.769, 4.712, 10.718], [10.833, 9.963, 11.689], [10.141, 1.487, 9.397], [3.587, 2.231, 10.227], [8.091, 10.285, 5.468], [7.325, 13.135, 8.001], [4.401, 7.779, 2.001], [10.774, 7.736, 8.574], [12.157, 4.55, 8.543], [5.78, 12.881, 4.699], [0.136, 8.775, 11.462]], "Sn": [[2.174, 2.919, 5.432], [7.806, 1.861, 0.238], [9.07, 7.923, 10.813], [10.938, 7.609, 5.57], [0.153, 10.893, 1.828], [1.854, 8.091, 5.221], [11.108, 14.069, 2.404], [12.499, 10.37, 9.484], [9.332, 4.725, 3.078], [2.303, 13.287, 0.408], [5.998, 11.544, 10.661], [9.14, 11.956, 9.674], [2.738, 12.957, 4.544]]}}, "run_times": ["melt and quench on a learned NEP in LAMMPS, and an anneal on PET-MAD-S 1.6, 6 runs (100 atoms): 1,140 to 1,519 s each on 4 vCPUs (AMD EPYC).", "r²SCAN+rVV10 relaxation in VASP, 6 runs (100 atoms): 601 to 1,956 s each on 16 vCPUs (AMD EPYC, Intel Xeon).", "r²SCAN response to a field in VASP, with no result: 88 s on 16 vCPUs (Intel Xeon).", "r²SCAN+rVV10 elastic constants in VASP, 6 runs (100 atoms): 557 to 1,254 s each on 16 vCPUs (AMD EPYC, Intel Xeon).", "HSE06 levels in VASP, 4 runs (100 atoms): 296 to 360 s each on 16 vCPUs (AMD EPYC).", "r²SCAN optical spectrum in VASP, 4 runs (100 atoms): 447 to 640 s each on 16 vCPUs (AMD EPYC, Intel Xeon).", "r²SCAN response to a field in VASP, 3 runs (100 atoms): 1,189 to 1,711 s each on 16 vCPUs (AMD EPYC, Intel Xeon).", "r²SCAN+rVV10 force constants in VASP, 3 runs (100 atoms): 517 to 718 s each on 16 vCPUs (AMD EPYC, Intel Xeon)."]}